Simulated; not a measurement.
{"formula": "Zn2MnTe3", "space_group": "Cc", "property": "surface energy and band edges", "of": {"face": "(1 1 0)", "terminations": ["half a plane of Zn, with Te at 0.21 Å and Zn at 1.02 Å beneath it as cut", "half a plane of Zn, with Te at 0.75 Å, Zn at 1.04 Å and Te at 1.78 Å beneath it as cut"]}, "method": {"name": "r²SCAN+rVV10 on a slab", "program": "dft"}, "notes": ["The cut leaves half of one plane on each side, and a face that ends in a whole plane can have very different values.", "The cut breaks 9.0 Zn–Te (2.64 Å) bonds per nm², for the two new faces together.", "The slab's two sides differ, so its energy and stress are their means, and any pair of numbers is in the order of the terminations.", "The slab is bare and stoichiometric. A learned potential (PET-OMat) chose its cut.", "The values leave out spin–orbit coupling.", "The remaining notes are on the crystal's structure and ground state.", "Without a U, the gap in r²SCAN+rVV10 of a compound with moments on an open d shell can be several times too narrow.", "With spin–orbit coupling a gap in r²SCAN+rVV10 is usually too narrow, so it needn't be nearer the real one than the gap without.", "r²SCAN+rVV10 can choose the wrong magnetic order, or give one to a crystal that really has none."], "caution": "Some of these results are doubtful; see the notes after them.", "values": {"mean_surface_energy_J_per_m2": null, "ionisation_energy_eV": null, "electron_affinity_eV": null}, "structure": {"cell": {"a": 7.538, "b": 13.063, "c": 7.5, "beta": 109.34}, "sites": [["Zn", "4a", 0, 0.0835, 0], ["Zn", "4a", 0.0001, 0.2474, 0.5004], ["Mn", "4a", 0.0005, 0.4164, 0.9994], ["Te", "4a", 0.1189, 0.0822, 0.3727], ["Te", "4a", 0.1285, 0.2463, 0.8737], ["Te", "4a", 0.1296, 0.4122, 0.3808]], "relaxed_in": "r²SCAN+rVV10", "starting_structure": "a calculated one from the Alexandria database", "slab": {"atoms": 96, "thickness_A": 25.0, "surface_cell": {"a": 7.54, "b": 15.0, "gamma": 80.5}}}, "ground_state": {"method": "r²SCAN+rVV10", "program": "dft", "energy_above_hull_meV_per_atom": 17, "magnetic_order": "antiferromagnetic"}, "notes_on_the_results": {"notes": ["As cut, the slab has an electric field inside, from a polar cut or from charge that passes between its sides, and it wasn't relaxed. Another termination of this face needn't have one. Such a field tilts a slab's levels, and makes its energy depend on its thickness. So its figures are unreliable, and none is given as a value.", "The remaining notes are on the crystal's structure and ground state.", "The ground state's band edges weren't searched for again with spin–orbit coupling, so its gap with that may be too wide."], "on_the_method": {"known_error": "None applies, since it gives no value."}}, "run_times": {"this_property": ["The learned potential PET-OMat, first guess at the structure, which DFT may not use (24 atoms): 8 s on 4 vCPUs (AMD EPYC).", "The learned potential PET-OMat, screening and relaxations of candidate slabs, 5 runs: from 8 s (at most 96 atoms) to 3.5 min (at most 96 atoms, 12 faces) on 16 vCPUs, summing to 6.3 min.", "r²SCAN+rVV10 single point, 20 runs (spin-polarised): from 21 s (24 atoms, 18 k-points) to 18 min (48 atoms, 64 k-points, cell with vacuum) on 16 vCPUs, summing to 92 min.", "r²SCAN+rVV10 single point, 4 runs (spin-polarised): from 5.3 min (48 atoms, 192 k-points) to 45 min (96 atoms, 32 k-points, cell with vacuum) on 32 vCPUs (Intel Xeon), summing to 66 min.", "r²SCAN+rVV10 relaxation in a fixed cell, 7 runs (spin-polarised, cell with vacuum): from 63 s (48 atoms, 6 k-points, 4 steps) to 9.9 min (48 atoms, 25 k-points, 5 steps) on 16 vCPUs (Intel Xeon), summing to 34 min.", "r²SCAN+rVV10 relaxation in a fixed cell, 2 runs (3 k-points, spin-polarised, cell with vacuum, 4 steps): 3.6 min (120 atoms) and 14 min (192 atoms) on 32 vCPUs (Intel Xeon).", "r²SCAN+rVV10 single point with band energies, 3 runs (spin-polarised): from 26 s (24 atoms, 12 k-points, bands at 1 k-point) to 15 min (72 atoms, 6 k-points, bands at 17 k-points, cell with vacuum) on 16 vCPUs (Intel Xeon), summing to 25 min.", "r²SCAN+rVV10 single point with band energies (192 atoms, 3 k-points, bands at 11 k-points, spin-polarised, cell with vacuum): 25 min on 32 vCPUs (Intel Xeon).", "HSE06 single point with band energies (24 atoms, 12 k-points, bands at 7 k-points, spin-polarised): 2.1 min on 32 vCPUs (Intel Xeon).", "HSE06 single point, 3 runs (spin-polarised, cell with vacuum): from 2.8 min to 4.7 min (both of those: 48 atoms, 2 k-points) on 16 vCPUs (Intel Xeon), summing to 12 min.", "Together these used 104 vCPU-hours.", "These runs were for 5 cuts of its faces together."]}}